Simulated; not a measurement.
{"formula": "VNi2Pt", "space_group": "I4/mmm", "property": "electric field gradients and quadrupole couplings", "method": {"name": "r²SCAN", "program": "our DFT code", "known_error": "These runs use our DFT code's usual PAW data, as the ground state did."}, "notes": ["The gradients are for atoms at rest. Vzz is the tensor's principal value of largest size. A coupling is the size of eQVzz/h, for the isotope's tabulated quadrupole moment Q (Stone, IAEA, INDC(NDS)-0833, 2021).", "Spin–orbit coupling is left out, which can move the gradients at and beside Pt. In our tests it moved some heavy elements' by next to nothing, and Bi's in Bi₂Se₃ by over half.", "We haven't compared a gradient at Pt with measurement, so the known error doesn't cover it.", "The gradients are those of the magnetic state, whose order, uneven filling of the orbitals or slight distortion can give a site a gradient or an asymmetry that the structure's symmetry forbids. Where it makes a site's atoms differ, the largest is given. An NQR line leaves out the hyperfine field of that order, which would split it.", "The remaining notes are on the crystal's structure and ground state.", "r²SCAN can give a metal moments that are too large, or that the real one lacks, and can choose the wrong order."], "caution": "Some of these results are doubtful; see the notes after them.", "values": {"sites": {"V": {"Vzz_1e21_V_per_m2": 1.45, "asymmetry": 0.03, "isotope": "51V", "quadrupole_coupling_size_MHz": 1.82, "highest_NQR_line_MHz": 0.389}, "Ni": {"Vzz_1e21_V_per_m2": -0.06, "asymmetry": 0.08, "isotope": "61Ni", "quadrupole_coupling_size_MHz": 0.246, "highest_NQR_line_MHz": 0.123}, "Pt": {"Vzz_1e21_V_per_m2": -18.1, "asymmetry": 0.02, "Vzz_axis": "along c"}}}, "structure": {"cell": {"a": 3.645, "c": 7.371}, "sites": [["V", "2a", 0, 0, 0], ["Ni", "4d", 0, 0.5, 0.25], ["Pt", "2b", 0, 0, 0.5]], "relaxed_in": "r²SCAN", "starting_structure": "a calculated one from the Open Quantum Materials Database"}, "ground_state": {"method": "r²SCAN", "program": "our DFT code", "energy_above_hull_meV_per_atom": 41, "magnetic_order": "antiferromagnetic"}, "notes_on_the_results": {"notes": ["By Löwdin's projections in our DFT code, Pt's d orbitals hold 8.97 electrons, and dxy + dx²−y² − (dxz + dyz)/2 − dz² is −0.09, with z along the axis of Vzz. These counts move charge from anions to cations, so they compare only between sites with like neighbours, and to about 0.03 electron. A positive imbalance makes Vzz more positive, but uneven p orbitals, which aren't counted, often outweigh it.", "The gradient at Pt is what is left of large parts that cancel.", "The gradient at Ni is less sure than the known error says. In our repeats of gradients over 0.3 × 10²¹ V/m² that passed our other checks, our DFT code's and VASP's sizes differed by over a quarter at 17 of 48 sites of Ni, against 4% of the sites of most other elements.", "At V and Ni, a coarser mesh of k-points may change the gradient by up to a quarter, or by 0.04 × 10²¹ V/m² where it is small.", "The remaining notes are on the crystal's structure and ground state.", "The crystal lies 41 meV per atom above another structure of this formula, one from Alexandria in space group I-4m2."]}, "run_times": {"this_property": ["Our DFT code, r²SCAN single point with electric field gradients (8 atoms, 4,212 k-points, spin-polarised): 59 s on 16 vCPUs (Intel Xeon).", "Our DFT code, r²SCAN single point with electric field gradients on a coarser k-mesh as a check (8 atoms, 1,960 k-points, spin-polarised): 42 s on 16 vCPUs (Intel Xeon).", "Our DFT code, r²SCAN single point (8 atoms, 2,400 k-points, spin-polarised): 80 s on 16 vCPUs (Intel Xeon).", "Together these used 48 vCPU-minutes."]}}